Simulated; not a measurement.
{"formula": "ZnBeGe2N4", "space_group": "I-4", "property": "point defect", "of": {"defect": "interstitial H"}, "method": {"name": "r²SCAN supercell at one k-point, searched from several starting structures in PBEsol, corrected for its size, and set against HSE06's band edges", "program": "VASP 6.6.1, with our DFT code for the band edges and the permittivity, and pydefect 0.10.1 for the correction", "known_error": "Hydrogen's levels were 0.07 eV from measured ones on average in eight semiconductors, though in wide gaps it came out deep where a shallow state is also seen; formation energies were 0.5 eV off for Schottky and Frenkel pairs, nearly all in halides, and a like calculation of neutral oxygen vacancies was 0.8 eV off."}, "notes": ["Charges from +1 to −1 were calculated, in a supercell of 80 atoms whose images lie 9.7 Å apart. There, at one mean-value k-point, away from Γ, VASP relaxed ten defect structures with PBEsol, and then, with r²SCAN, the best at each charge that the defect held. A relaxation stops, often at its first step in the second functional, once it is predicted to gain under 4 meV more in the first or 8 meV in the second, and that gain is counted. One that runs out of steps may have up to 50 meV left. The size correction (after Kumagai and Oba) uses a static permittivity of 9.7 to 9.8 by axis.", "Only its likeliest places were calculated, so a lower one may have been missed. Only the nearest neighbours are listed, so longer bonds may be left out. HSE06 often makes so wide a gap too narrow, by a few tenths of an eV or, in the widest, by over 2 eV, so levels may lie further from one edge or both than is given, and one just inside the true gap may be missed. The edges' error also passes into the formation energies of charged states, and of those with a shallow or localised carrier.", "The remaining notes are on the crystal's structure and ground state.", "The gap in r²SCAN is typically 20 to 30% too narrow, by our tests."], "structure": {"cell": {"a": 4.352, "c": 8.648}, "sites": [["Zn", "2a", 0, 0, 0], ["Be", "2c", 0, 0.5, 0.25], ["Ge", "2b", 0, 0, 0.5], ["Ge", "2d", 0, 0.5, 0.75], ["N", "8g", 0.2286, 0.2429, 0.3658]], "relaxed_in": "r²SCAN", "starting_structure": "a calculated one from the Open Quantum Materials Database"}, "values": {"host_band_gap_eV": 3.83, "stable_charges": [1, -1], "transition_levels": [{"charges": "+1/-1", "above_valence_band_eV": 3.16, "below_conduction_band_eV": 0.67}], "formation_energy_with_fermi_level_at_valence_band_top_eV": {"+1": -0.43, "-1": 5.88}, "formation_energy_with_fermi_level_in_mid_gap_eV": 1.49, "growth_for_these_energies": {"favours_the_defect": "most", "chemical_potentials_from_elements_at_0_K_eV": {"H": -0.71}, "in_equilibrium_with": ["H₂ gas at 1000 K and 1 bar"]}}, "ground_state": {"method": "r²SCAN", "program": "our DFT code", "energy_above_hull_meV_per_atom": 38, "magnetic_order": "none"}, "notes_on_the_results": {"notes": ["Aligned by the mean electrostatic potential, HSE06's valence-band top lies 0.63 eV below r²SCAN's, and its conduction-band bottom 0.23 eV above r²SCAN's, whose gap is 2.96 eV with the supercell's settings. Unless it is said below, a deep level stays put while those edges move, so its depth changes by that edge's shift.", "The level (+1/−1) takes more than one electron at once (negative U), and there the charge 0 lies 0.63 eV higher by a hydrogen-like estimate.", "At a charge of +1, it has 1 N at 1.03 Å. At a charge of −1, it has 2 Ge at 1.69 to 1.74 Å, 1 Zn at 1.83 Å and 1 Be at 1.97 Å.", "H₂ is taken as no richer than at 1000 K and 1 bar, and all else is at 0 K. With the Fermi level less than 0.43 eV above the valence-band top its energy is below zero, so it would form until it had pushed the Fermi level back."]}, "run_times": {"this_property": ["Our DFT code, r²SCAN single point (8 atoms, 128 k-points): 4 s on 4 vCPUs (AMD EPYC 9R45).", "Our DFT code, HSE06 single point (8 atoms, 128 k-points): 15 s on 16 vCPUs (AMD EPYC).", "Our DFT code, r²SCAN single point with band energies (8 atoms, 245 k-points, bands at 4 k-points): 8 s on 4 vCPUs (AMD EPYC).", "Our DFT code, r²SCAN DFPT Γ-point phonons, permittivity and Born charges with their ground state (8 atoms, 6×6×6 k-mesh, further k-points of its own for the field's response): 18 s on 16 vCPUs (AMD EPYC).", "pydefect, finite-size charge corrections, 13 runs: 2 to 4 s each on 4 vCPUs (AMD EPYC), summing to 29 s.", "Its runs, timed or not, include those on the perfect crystal, and any on an element, but not those behind its hull of competing phases."]}}